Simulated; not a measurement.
{"formula": "K2Nd2IrO7", "space_group": "R-3c", "property": "phonon spectrum", "method": {"name": "harmonic phonons by finite displacements in r²SCAN", "program": "Our DFT code for the forces and phonopy 4.13 for the interpolation, with our own scripts for the force constants and sums", "known_error": "In our tests of r²SCAN on magnetic insulators, mostly with a U, the highest optical frequency at Γ, without any longitudinal shift, was typically 1% from the measured one and at worst 35% (17 crystals), and the entropy, which lacks the spins' part, up to 22% too low (4)."}, "notes": ["The force constants are from frozen waves at 6 distinct wavevectors, on a superlattice that is at least 11 Å across.", "Its magnetic state has less symmetry than its space group, as has any distortion that comes with it, which can split modes, and where it makes two kinds of one named point, the softer is listed.", "The LO–TO splitting is from Born charges and ε∞ found by perturbation theory in our DFT code with PBEsol+U, on the crystal as relaxed in PBEsol+U, with a U of 2.5 eV on Ir, so the longitudinal modes and the highest frequency are less sure than the rest.", "The sums over the modes are given whether or not the crystal survives to each temperature, and leave out anharmonicity, thermal expansion and the spins' part.", "The sums also lack the part of the 4f electrons that are held in the core.", "An instability between the calculated wavevectors could be missed, as could a weak one to a uniform strain.", "The Debye temperature is that of a Debye spectrum with the same mean frequency, and can lie far from the usual one, which rests on the sound waves.", "The dispersion's lines are in the reciprocal axes of the conventional cell, and run from Γ up to the wave that doubles the primitive cell. A point with * is interpolated, which is least sure for the lowest branches, and can make a real mode imaginary. At ζ = 0 the longitudinal modes have their shift for that direction. The moments make some equivalent directions unlike. Each line is only one of those, and its indices don't say which.", "Wavevectors q are in the reciprocal axes of the conventional cell.", "Our tests of these vibrations against measurement had no crystal with a partly filled 4f shell in the core.", "The values leave out spin–orbit coupling.", "The remaining notes are on the crystal's structure and ground state.", "Nd is calculated as trivalent, with its 4f electrons held in the core, so their moment and levels are left out. Its PAW file is pslibrary's, regenerated with an added f projector that was set by agreement with VASP.", "With spin–orbit coupling a gap in r²SCAN is usually too narrow, so it needn't be nearer the real one than the gap without.", "The ground state's values with spin–orbit coupling are our DFT code's without it, plus the changes that VASP finds in r²SCAN, since our DFT code can't add it with our PAW files that hold 4f electrons in the core.", "The magnetic orders were compared without spin–orbit coupling, which is strong on Ir, and can change which is lowest.", "r²SCAN can choose the wrong magnetic order, or give one to a crystal that really has none."], "caution": "The crystal's structure or ground state is in some doubt; see the notes after the results.", "structure": {"cell": {"a": 5.67, "c": 38.152}, "sites": [["K", "12c", 0, 0, 0.0869], ["Nd", "12c", 0, 0, 0.191], ["Ir", "6b", 0, 0, 0], ["O", "6a", 0, 0, 0.25], ["O", "36f", 0.0135, 0.4306, 0.1939]], "relaxed_in": "r²SCAN", "starting_structure": "a calculated one from the Materials Project"}, "values": {"has_imaginary_modes": false, "highest_frequency_cm-1": 705, "optical_frequencies_at_gamma_cm-1": [53, 53, 81, 81, 82, 83, 100, 109, 111, 115, 115, 142, 142, 147, 147, 147, 148, 148, 160, 160, 165, 170, 171, 178, 179, 180, 180, 182, 183, 198, 205, 205, 206, 219, 219, 268, 271, 284, 286, 288, 290, 339, 371, 372, 373, 374, 374, 375, 381, 400, 408, 421, 421, 422, 422, 546, 567, 568, 568, 569, 594, 594, 596, 596, 620, 623, 665, 705, 705], "frequencies_at_zone_boundary_cm-1": {"q = (0, 0, 3/2)": [34, 34, 34, 34, 68, 68, 82, 82, 82, 82, 108, 108, 128, 128, 128, 128, 148, 148, 148, 148, 161, 161, 166, 166, 166, 166, 176, 176, 182, 182, 182, 182, 211, 211, 211, 211, 212, 212, 270, 270, 286, 286, 288, 288, 371, 371, 372, 372, 374, 374, 388, 388, 408, 408, 421, 421, 422, 422, 568, 568, 568, 568, 595, 595, 595, 595, 609, 609, 672, 672, 705, 705], "q = (0, 1/2, 1)": [37, 65, 70, 70, 78, 78, 89, 94, 96, 99, 100, 102, 104, 104, 114, 116, 120, 121, 127, 131, 149, 151, 160, 173, 176, 178, 179, 180, 187, 188, 193, 195, 199, 200, 201, 206, 216, 222, 280, 282, 286, 293, 294, 294, 343, 346, 372, 378, 379, 383, 393, 395, 409, 409, 414, 424, 458, 471, 526, 542, 572, 578, 579, 594, 602, 605, 608, 609, 663, 675, 694, 696], "q = (1/2, 0, 1/2)": [49, 49, 72, 72, 82, 82, 92, 92, 93, 93, 100, 100, 111, 111, 114, 114, 120, 120, 127, 127, 148, 148, 166, 166, 175, 175, 181, 181, 188, 188, 194, 194, 202, 202, 206, 206, 214, 214, 281, 281, 290, 290, 294, 294, 345, 345, 377, 377, 379, 379, 395, 395, 409, 409, 418, 418, 464, 464, 536, 536, 574, 574, 585, 585, 604, 604, 609, 609, 669, 669, 695, 695]}, "dispersion_cm-1": {"(ζ, 0, 0)": {"ζ = 0": [0, 0, 0, 53, 53, 81, 81, 83, 90, 101, 109, 111, 115, 115, 142, 142, 147, 147, 147, 148, 148, 160, 162, 165, 171, 172, 178, 179, 179, 180, 182, 198, 205, 205, 206, 207, 219, 219, 268, 271, 284, 286, 290, 298, 339, 371, 373, 373, 374, 375, 381, 400, 407, 421, 421, 422, 422, 437, 546, 567, 568, 568, 569, 594, 596, 596, 620, 623, 650, 665, 705, 705], "ζ = 3/4*": [39, 46, 61, 61, 75, 85, 86, 89, 97, 103, 104, 106, 113, 115, 117, 124, 129, 132, 133, 135, 148, 156, 159, 166, 169, 172, 178, 182, 186, 188, 190, 196, 199, 202, 205, 210, 215, 220, 275, 276, 287, 293, 293, 296, 347, 358, 375, 376, 377, 381, 386, 387, 408, 413, 418, 420, 451, 456, 544, 554, 567, 569, 581, 582, 595, 600, 619, 635, 654, 663, 704, 704], "ζ = 3/2": [37, 65, 70, 70, 78, 78, 89, 94, 97, 99, 101, 103, 104, 105, 114, 116, 120, 121, 127, 131, 149, 151, 160, 173, 177, 178, 179, 180, 187, 188, 194, 195, 199, 200, 201, 206, 216, 222, 280, 281, 287, 292, 294, 295, 342, 346, 372, 380, 382, 384, 394, 397, 409, 409, 412, 425, 457, 472, 526, 543, 572, 578, 579, 594, 602, 605, 608, 609, 664, 675, 698, 700]}, "(ζ, ζ, 0)": {"ζ = 0": [0, 0, 0, 53, 53, 81, 81, 82, 90, 101, 109, 111, 115, 115, 142, 142, 147, 147, 147, 148, 148, 160, 162, 165, 170, 172, 178, 179, 179, 180, 183, 198, 205, 205, 206, 206, 219, 219, 268, 271, 284, 286, 289, 298, 339, 372, 373, 373, 374, 374, 381, 400, 407, 421, 421, 422, 422, 438, 546, 567, 568, 568, 569, 594, 596, 596, 620, 623, 650, 665, 705, 705], "ζ = 1/3*": [55, 56, 73, 76, 81, 85, 86, 88, 89, 90, 99, 100, 105, 105, 109, 109, 123, 123, 130, 130, 151, 152, 154, 154, 181, 184, 187, 187, 191, 196, 196, 197, 198, 201, 202, 205, 208, 209, 280, 280, 295, 295, 296, 296, 341, 341, 376, 376, 392, 392, 394, 395, 402, 402, 419, 419, 465, 466, 532, 532, 569, 569, 586, 587, 593, 594, 643, 644, 651, 651, 697, 697], "ζ = 1/2": [37, 65, 70, 70, 78, 78, 89, 94, 97, 99, 101, 103, 104, 105, 114, 116, 120, 121, 127, 131, 149, 151, 160, 173, 177, 178, 179, 180, 187, 188, 194, 195, 199, 200, 201, 206, 216, 222, 280, 281, 287, 292, 294, 295, 342, 346, 372, 380, 382, 384, 394, 397, 409, 409, 412, 425, 457, 472, 526, 543, 572, 578, 579, 594, 602, 605, 608, 609, 664, 675, 698, 700]}, "(0, 0, ζ)": {"ζ = 0": [0, 0, 0, 53, 53, 81, 81, 82, 83, 103, 109, 111, 115, 115, 142, 142, 147, 147, 147, 148, 148, 160, 160, 165, 170, 171, 178, 179, 179, 180, 182, 183, 198, 205, 205, 219, 219, 219, 268, 271, 284, 286, 288, 290, 368, 371, 372, 373, 374, 375, 381, 398, 400, 407, 421, 421, 422, 422, 567, 568, 568, 569, 594, 594, 596, 596, 596, 623, 658, 665, 705, 705], "ζ = 3/4*": [18, 18, 34, 48, 48, 82, 82, 83, 83, 95, 105, 111, 119, 119, 137, 137, 148, 148, 148, 148, 153, 163, 163, 165, 169, 169, 177, 178, 180, 181, 182, 183, 203, 207, 207, 216, 217, 217, 269, 271, 285, 286, 288, 290, 369, 372, 372, 372, 374, 375, 383, 394, 404, 408, 421, 421, 422, 422, 567, 568, 568, 569, 594, 595, 595, 596, 600, 617, 664, 670, 705, 705], "ζ = 3/2": [34, 34, 34, 34, 68, 68, 82, 82, 82, 82, 108, 108, 128, 128, 128, 128, 148, 148, 148, 148, 161, 161, 166, 166, 166, 166, 176, 176, 182, 182, 182, 182, 211, 211, 211, 211, 212, 212, 270, 270, 286, 286, 288, 288, 371, 371, 372, 372, 374, 374, 388, 388, 408, 408, 421, 421, 422, 422, 568, 568, 568, 568, 595, 595, 595, 595, 609, 609, 672, 672, 705, 705]}}, "density_of_states": {"bin_width_cm-1": 40, "percent_of_modes": [1, 6, 15, 10, 14, 7, 2, 6, 2, 9, 6, 3, 0, 3, 7, 4, 3, 3]}, "mean_frequency_cm-1": 293, "mean_frequency_by_element_cm-1": {"K": 145, "Nd": 133, "Ir": 195, "O": 396}, "debye_temperature_of_the_mean_frequency_K": 563, "widest_gap_cm-1": 54, "branch_groups": [{"branches": 38, "range_cm-1": [0, 222], "kinetic_energy_percent": {"K": 31, "Nd": 30, "O": 26, "Ir": 12}}, {"branches": 6, "range_cm-1": [268, 298], "kinetic_energy_percent": {"O": 93}}, {"branches": 14, "range_cm-1": [339, 472], "kinetic_energy_percent": {"O": 94}}, {"branches": 12, "range_cm-1": [526, 675], "kinetic_energy_percent": {"O": 95}}, {"branches": 2, "range_cm-1": [694, 705], "kinetic_energy_percent": {"O": 100}}], "zero_point_energy_meV_per_atom": 54.6, "vibrational_free_energy_meV_per_atom": {"50 K": 54, "100 K": 52, "200 K": 39, "298 K": 17, "600 K": -87, "1000 K": -282}, "vibrational_entropy_J_per_K_mol_atoms": {"50 K": 2.3, "100 K": 7.6, "200 K": 17.2, "298 K": 24.8, "600 K": 40.4, "1000 K": 52.7}, "isochoric_heat_capacity_J_per_K_mol_atoms": {"50 K": 4.8, "100 K": 10.6, "200 K": 17.3, "298 K": 20.5, "600 K": 23.6, "1000 K": 24.4}, "isochoric_specific_heat_at_298_K_J_per_g_K": 0.366, "mean_on_site_force_constant_N_per_m": {"K": 54, "Nd": 195, "Ir": 734, "O": 177}, "rms_displacement_along_one_axis_at_298_K_Å": {"K": 0.116, "Nd": 0.077, "Ir": 0.067, "O": 0.102}, "rms_displacement_along_one_axis_at_0_K_Å": {"K": 0.058, "Nd": 0.033, "Ir": 0.028, "O": 0.061}, "rms_displacement_by_axis_at_298_K_Å": {"K": {"c": 0.088, "perpendicular to c": 0.128}, "Nd": {"c": 0.071, "perpendicular to c": 0.08}, "Ir": {"c": 0.076, "perpendicular to c": 0.062}, "O": {"c": 0.092, "perpendicular to c": 0.107}}}, "ground_state": {"method": "r²SCAN", "program": "our DFT code", "energy_above_hull_meV_per_atom": 0, "magnetic_order_without_4f_moments": "antiferromagnetic"}, "notes_on_the_results": {"notes": ["The optical frequencies at Γ are without the shift of the longitudinal modes, which takes none above the highest.", "The zone's boundary is listed only where a wave doubles the cell. The softest mode there has 44% of its kinetic energy on Nd, 31% on Ir and 16% on O, and moves the atoms mostly perpendicular to c.", "The forces are those of its calculated antiferromagnetic order at 0 K.", "The remaining notes are on the crystal's structure and ground state.", "The ground state's band edges weren't searched for again with spin–orbit coupling, so its gap with that may be too wide.", "Without a U, the gap in r²SCAN of a compound with moments on an open d shell can be several times too narrow."]}, "run_times": {"this_property": ["Our DFT code, r²SCAN single point, 173 runs (spin-polarised): from 31 s (48 atoms, 36 k-points) to 2.3 min (96 atoms, 18 k-points) on 16 vCPUs, summing to 3.6 h.", "Our DFT code, PBEsol+U single point, 3 runs (48 atoms, spin-polarised): from 31 s (18 k-points) to 78 s (64 k-points) on 16 vCPUs (AMD EPYC), summing to 2.8 min.", "Our DFT code, PBEsol+U relaxation (48 atoms, 30 k-points, spin-polarised, 6 steps): 4.3 min on 16 vCPUs (AMD EPYC).", "Our DFT code, PBEsol+U single point with band energies, 2 runs (48 atoms, 60 k-points, spin-polarised): 1.9 min (bands at 48 k-points) and 3.5 min (bands at 76 k-points) on 16 vCPUs (AMD EPYC).", "Our DFT code, PBEsol+U DFPT permittivity and Born charges with their ground state (48 atoms, 36 k-points, 144-point k-mesh for the field's response in a reduced basis, spin-polarised): 16 min on 32 vCPUs (AMD EPYC).", "phonopy, phonon spectrum and thermal properties from given force constants (24 atoms): 9 s on 4 vCPUs (AMD EPYC).", "phonopy, phonon density of states from given force constants (24 atoms): 4 s on 4 vCPUs (AMD EPYC).", "phonopy, phonon dispersion from given force constants (24 atoms): 1 s on 4 vCPUs (AMD EPYC).", "Together these used 70 vCPU-hours."]}}